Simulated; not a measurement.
{"formula": "Sc6UO12", "space_group": "R-3", "property": "elastic stiffness", "method": {"name": "r²SCAN, from the stresses under strains of about 1% with the atoms relaxed, at 0 K", "program": "dft", "known_error": "In our tests of r²SCAN on semiconductors and insulators without moments, the bulk modulus was typically 6% from the measured one (167 crystals), and the shear modulus 4%, mostly too high (57)."}, "notes": ["The constants are the independent ones, in Voigt's notation, with x along a and y in the plane of a and b.", "The first three moduli are a polycrystal's, as Hill's means of Reuss's and Voigt's bounds, and they give the sound speeds and the Debye temperature. The hydrostatic bulk modulus is a single crystal's, in the limit of zero pressure. The minimum conductivity is Cahill's estimate of what vibrations alone would carry in the same solid fully disordered, at high temperature, and isn't the crystal's.", "An elastically stable crystal can still have unstable vibrations.", "The values leave out spin–orbit coupling.", "The remaining notes are on the crystal's structure and ground state.", "Where empty 5f levels set the gap, that in r²SCAN can be far narrower than a hybrid functional's, and we haven't tested it against measurement.", "With spin–orbit coupling a gap in r²SCAN is usually too narrow, so it needn't be nearer the real one than the gap without."], "structure": {"cell": {"a": 9.442, "c": 8.784}, "sites": [["Sc", "18f", 0.0274, 0.2446, 0.6358], ["U", "3a", 0, 0, 0], ["O", "18f", 0.0194, 0.1961, 0.8775], ["O", "18f", 0.0221, 0.2127, 0.3917]], "relaxed_in": "r²SCAN", "starting_structure": "a calculated one from the Alexandria database"}, "values": {"bulk_modulus_GPa": 169, "shear_modulus_GPa": 71.5, "young_modulus_GPa": 188, "poisson_ratio": 0.31, "elastically_stable": true, "elastic_constants_GPa": {"C11": 262, "C12": 139, "C13": 109, "C33": 284, "C44": 84.5, "C14": -24.0, "C15": 6.6}, "density_g_per_cm3": 5.14, "hydrostatic_bulk_modulus_GPa": 169, "bulk_modulus_bounds_GPa": [169, 169], "shear_modulus_bounds_GPa": [66.8, 76.2], "universal_anisotropy_index": 0.71, "bulk_over_shear_modulus": 2.37, "young_moduli_along_x_y_z_GPa": [162, 162, 225], "linear_compressibilities_along_x_y_z_per_TPa": [1.94, 1.94, 2.02], "longitudinal_sound_speed_km_per_s": 7.18, "transverse_sound_speed_km_per_s": 3.73, "mean_sound_speed_km_per_s": 4.17, "debye_temperature_K": 544, "minimum_lattice_thermal_conductivity_W_per_m_K": 1.6}, "ground_state": {"method": "r²SCAN", "program": "dft", "energy_above_hull_meV_per_atom": 7, "magnetic_order": "none"}, "run_times": {"this_property": ["r²SCAN relaxation in a fixed cell for the elastic constants, 5 runs (19 atoms, 100 k-points): from 16 s (3 steps) to 43 s (5 steps) on 16 vCPUs (Intel Xeon), summing to 2.7 min."]}}